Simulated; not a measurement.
{"formula": "Li3BS3", "space_group": "Pnma", "property": "lattice thermal conductivity", "of": {"temperature_K": 600}, "method": {"name": "the phonons' Boltzmann equation with three-phonon, four-phonon and isotope scattering, and wave-like tunnelling between branches, on forces from r²SCAN", "program": "Our DFT code, phono3py 4.13 and FourPhonon 1.3, with our own scripts for the force constants", "known_error": "In our test of r²SCAN near 300 K on 7 crystals with such strongly damped phonons, it was typically a factor of 1.4 from the measured value, and mostly too low."}, "notes": ["The conductivity is a mean over directions, for the perfect lattice as it is at 0 K, whether or not that survives to this temperature.", "The force constants were fitted to the forces in 50 randomly displaced supercells, with Born charges found by perturbation theory in our DFT code with r²SCAN.", "The strongest bonds set the cubic forces' share, which says little of a loosely held atom.", "The carriers' medians are weighted by the heat that each mode carries, and that of the free path needn't be the product of the other two. These medians follow whichever modes still carry the heat, so more scattering can raise them.", "Branches are counted from the lowest at each wavevector.", "The phonons' mesh has 175 wavevectors, and a listed mode's share of the heat is that of all its equivalent wavevectors together. The modes nearest Γ also stand for the longer waves that the mesh misses, so their shares, and those of the lowest frequencies, depend on the mesh. The four-phonon rates are sampled at random, so the lifetime and share of a mode that is scattered mostly that way can be far off.", "Tunnelling between branches is in the conductivity, and is left out of the shares of the heat and of the medians.", "An element's sites are numbered in the order in which the structure lists them.", "Wavevectors q are in the reciprocal axes of the conventional cell.", "The remaining notes are on the crystal's structure and ground state.", "The gap in r²SCAN is typically 20 to 30% too narrow, by our tests."], "caution": "Some of these results are doubtful; see the notes after them.", "structure": {"cell": {"a": 8.117, "b": 10.099, "c": 6.164}, "sites": [["Li", "4c", 0.0045, 0.25, 0.0479], ["Li", "8d", 0.17, 0.5095, 0.6039], ["B", "4c", 0.3809, 0.25, 0.8824], ["S", "4c", 0.2976, 0.25, 0.1584], ["S", "8d", 0.078, 0.5939, 0.2417]], "relaxed_in": "r²SCAN", "starting_structure": "a measured one from the Crystallography Open Database"}, "values": {"conductivity_W_per_m_K": 1.5, "conductivity_by_axis_W_per_m_K": {"a": 1.6, "b": 1.4, "c": 1.5}, "isotopically_pure_conductivity_W_per_m_K": 1.5, "conductivity_in_100_nm_grains_W_per_m_K": 1.3, "conductivity_by_axis_within_one_100_nm_grain_W_per_m_K": {"a": 1.4, "b": 1.2, "c": 1.3}, "frequency_below_which_heat_is_carried_in_100_nm_grains_cm-1": {"50%": 52, "90%": 129}, "percent_of_heat_by_the_lowest_three_branches_in_100_nm_grains": 65, "lattice_thermal_diffusivity_mm2_per_s": 0.68, "isochoric_heat_capacity_MJ_per_m3_K": 2.15, "heat_carriers": {"median_free_path_nm": 12, "median_speed_km_per_s": 2.5, "median_lifetime_ps": 4.5, "percent_of_heat_capacity_that_carries_half_the_heat": 0.8}, "frequency_below_which_heat_is_carried_cm-1": {"50%": 49, "90%": 122}, "percent_of_heat_by_frequency_cm-1": {"0 to 40": 36, "40 to 60": 29, "60 to 80": 14, "80 to 100": 6, "100 to 120": 5, "120 to 140": 4, "140 to 160": 2, "over 160": 4}, "percent_of_heat_by_branch": {"1": 24, "2": 25, "3": 21, "4": 4, "5": 2, "6": 2, "7 to 84": 21}, "modes_that_carry_the_most_heat": [{"branch": 3, "at": "q = (1/5, 0, 0)", "equivalent_wavevectors": 2, "frequency_cm-1": 42, "speed_km_per_s": 5.0, "lifetime_ps": 10, "percent_of_heat": 4.3}, {"branch": 3, "at": "q = (0, 1/5, 0)", "equivalent_wavevectors": 2, "frequency_cm-1": 37, "speed_km_per_s": 5.1, "lifetime_ps": 11, "percent_of_heat": 3.5}, {"branch": 2, "at": "q = (1/5, 0, 1/7)", "equivalent_wavevectors": 4, "frequency_cm-1": 32, "speed_km_per_s": 2.8, "lifetime_ps": 16, "percent_of_heat": 3.4}, {"branch": 3, "at": "q = (0, 0, 1/7)", "equivalent_wavevectors": 2, "frequency_cm-1": 40, "speed_km_per_s": 5.0, "lifetime_ps": 8.1, "percent_of_heat": 3.2}, {"branch": 3, "at": "q = (1/5, 1/5, 0)", "equivalent_wavevectors": 4, "frequency_cm-1": 50, "speed_km_per_s": 4.2, "lifetime_ps": 5.5, "percent_of_heat": 2.7}, {"branch": 2, "at": "q = (1/5, 1/5, 0)", "equivalent_wavevectors": 4, "frequency_cm-1": 32, "speed_km_per_s": 3.0, "lifetime_ps": 11, "percent_of_heat": 2.6}, {"branch": 2, "at": "q = (1/5, 1/5, 1/7)", "equivalent_wavevectors": 8, "frequency_cm-1": 39, "speed_km_per_s": 2.8, "lifetime_ps": 6.7, "percent_of_heat": 2.5}, {"branch": 1, "at": "q = (1/5, 1/5, 1/7)", "equivalent_wavevectors": 8, "frequency_cm-1": 35, "speed_km_per_s": 2.6, "lifetime_ps": 7.4, "percent_of_heat": 2.4}], "heat_capacity_weighted_anharmonic_linewidth_percent_of_frequency": 7.7, "that_linewidth_without_four_phonon_scattering_percent": 4.6, "cubic_forces_at_classical_thermal_displacements_percent_of_harmonic": 28, "four_phonon_percent_of_heat_carrying_phonons_scattering": 22, "tunnelling_percent_of_conductivity": 22}, "ground_state": {"method": "r²SCAN", "program": "our DFT code", "energy_above_hull_meV_per_atom": 0, "magnetic_order": "none"}, "notes_on_the_results": {"notes": ["The conductivity would be 24% higher without four-phonon scattering, and 1% lower in the relaxation-time approximation.", "Our own correction for the longest sound waves, which phono3py's mesh samples poorly, gives 13% of the conductivity.", "The grains' walls are taken to scatter every phonon. The conductivity in grains includes 0.33 W/(m K) of tunnelling, which was calculated again with the walls' scattering added to the modes' widths. The values by axis within one grain include tunnelling.", "Tunnelling isn't calculated again for the mean values without four-phonon scattering and with one isotope of each element, but is held at 0.33 W/(m K).", "By the fitted force constants, the lowest optical mode at Γ is 55 cm⁻¹, moving the atoms mostly along a, with 81% of its kinetic energy on S (81% on S2) and 19% on Li (18% on Li2); and the lowest mode of the waves that double the cell, at q = (0, 1/2, 0), is 34 cm⁻¹, moving the atoms mostly along a, with 77% of its kinetic energy on S (60% on S2 and 17% on S1) and 18% on Li (14% on Li2). Under 40 cm⁻¹ the fit can be off by tens of cm⁻¹, and can hide a weak instability. A mode can be low because its atoms are heavy, so these shares needn't show which atom is held most loosely.", "At 600 K its phonons are strongly damped. Heat then also shifts their frequencies, which is left out, and can change the value by a third or more.", "A separate calculation of its harmonic spectrum, by frozen waves, found no imaginary mode at its own wavevectors.", "The remaining notes are on the crystal's structure and ground state.", "Only estimates put some other structures of this formula higher, so one may still be lower. They rest partly on a stored DFT result in ABINIT's r²SCAN, shifted by a fit to the scale of our DFT code's r²SCAN, and partly on a structure that a learned potential relaxed, and DFT didn't."]}, "run_times": {"this_property": ["Drawing of randomly displaced supercells: 2 s on 4 vCPUs (AMD EPYC).", "Our DFT code, r²SCAN single point, 54 runs: from 9 s (140 atoms, 2 k-points) to 31 s (140 atoms, 9 k-points) on 16 vCPUs, summing to 13 min.", "Our DFT code, r²SCAN DFPT permittivity and Born charges with their ground state (28 atoms, 24 k-points, further k-points of its own for the field's response): 14 s on 16 vCPUs (AMD EPYC).", "phono3py and FourPhonon, phonon Boltzmann transport with three-phonon scattering and randomly sampled four-phonon processes, after a fit of force constants to given forces (28 atoms, 175 three-phonon q-points): 4.6 min on 16 vCPUs (AMD EPYC).", "Together these used 4.7 vCPU-hours."]}}